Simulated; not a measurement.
{"formula": "RbY(TeO3)2", "space_group": "Pnma", "property": "relaxed structure and ground state", "method": {"name": "PBEsol", "program": "dft", "in_general": "The crystal is relaxed with density functional theory in a plane-wave PAW code, using PBEsol, a GGA functional, with spin. DFT starts from a learned potential's guess (PET-MAD or PET-OMat) where that lies near the starting structure, and from the starting structure too where the guess goes far. A few collinear magnetic orders are tried wherever a moment survives, and the relaxation keeps the starting symmetry unless such an order lowers it. All this is at 0 K, for perfectly ordered crystals, without zero-point energy, spin–orbit coupling, a Hubbard U or long-range dispersion forces."}, "values": {"volume_Å3_per_atom": 17.77, "density_g_per_cm3": 4.91, "formation_energy_eV_per_atom": -1.917, "band_gap_eV": 2.96, "least_direct_gap_eV": 2.96, "magnetic_order": "none"}, "structure": {"cell": {"a": 13.558, "b": 6.058, "c": 8.655}, "sites": [["Rb", "4c", 0.1342, 0.25, 0.0075], ["Y", "4c", 0.4087, 0.25, 0.7864], ["Te", "4c", 0.1924, 0.25, 0.5056], ["Te", "4c", 0.4202, 0.25, 0.215], ["O", "4c", 0.3277, 0.25, 0.5579], ["O", "4c", 0.4807, 0.25, 0.0198], ["O", "8d", 0.0112, 0.512, 0.8017], ["O", "8d", 0.1979, 0.0117, 0.3677]], "relaxed_in": "PBEsol", "starting_structure": "a measured one from the Crystallography Open Database", "before_relaxation": {"space_group": "Pnma", "cell": {"a": 13.728, "b": 6.041, "c": 8.632}, "sites": [["Rb", "4c", 0.1349, 0.25, 0.0065], ["Y", "4c", 0.4079, 0.25, 0.7876], ["Te", "4c", 0.1952, 0.25, 0.5048], ["Te", "4c", 0.4224, 0.25, 0.2177], ["O", "4c", 0.3275, 0.25, 0.5574], ["O", "4c", 0.4779, 0.25, 0.0215], ["O", "8d", 0.0092, 0.5141, 0.8013], ["O", "8d", 0.1981, 0.0138, 0.3682]]}}, "measured": ["Measured at 298 K: a = 13.728 Å, b = 6.041 Å and c = 8.632 Å (Kim et al., Inorganic Chemistry, 2014; COD 4341955). The relaxed volume is 0.7% smaller. In the measured cell, the relaxed fractional coordinates put every atom within 0.05 Å of its measured place."], "notes_on_the_results": {"notes": ["Relaxed RbY(TeO₃)₂: space group Pnma, 40 atoms in the primitive cell, 17.77 Å³ per atom, 4.91 g/cm³", "Neighbours: Rb has 10 O (8 at 2.91 to 3.10 and 2 at 3.54 Å) [1 more O at 4.19 Å]. Y has 6 O (3 at 2.24 and 3 at 2.26 Å) [YO₆ octahedron]. Te1 and Te2 have 3 O at 1.87 to 1.89 Å [TeO₃ trigonal pyramid]. O1 and O3 have 1 Te at 1.87 to 1.89 Å, 1 Y at 2.24 to 2.26 Å and 2 Rb at 2.91 to 3.10 Å. O2 has 1 Te at 1.88 Å and 1 Y at 2.24 Å. O4 has 1 Te at 1.87 Å, 1 Y at 2.26 Å and 2 Rb at 3.03 and 3.54 Å. The shortest Rb–Te distance is 3.77 Å and Rb–Y 3.92 Å.", "Formation energy: −1.917 eV per atom, from bcc Rb (space group Im-3m), hcp Y (space group P6_3/mmc), trigonal Te (space group P3_121) and O₂ molecules.", "Magnetism: no moments survive from a start with parallel spins.", "Band gap (PBEsol): 2.96 eV, direct, at Γ."]}, "run_times": {"this_calculation": ["The learned potential PET-MAD, first guess at the structure, which DFT may not use (40 atoms): 11 s on 4 vCPUs (Intel Xeon).", "PBEsol single point (40 atoms, 12 k-points, spin-polarised): 43 s on 4 vCPUs (Intel Xeon).", "PBEsol single point (40 atoms, 60 k-points): 10 s on 16 vCPUs (AMD EPYC).", "PBEsol relaxation (40 atoms, 12 k-points, 7 steps): 10 s on 16 vCPUs (AMD EPYC).", "PBEsol single point with band energies (40 atoms, 18 k-points, bands at 80 k-points): 41 s on 16 vCPUs (Intel Xeon).", "PBEsol single point with band energies (40 atoms, 18 k-points, bands at 7 k-points): 33 s on 4 vCPUs (Intel Xeon).", "Together these used 22 vCPU-minutes."]}}